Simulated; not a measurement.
{"formula": "La4Ti3O12", "space_group": "R-3", "property": "core-level binding energy in X-ray photoemission", "of": {"line": "Ti 2p3/2"}, "method": {"name": "HSE06 without the valence electrons' spin–orbit coupling, with a core electron taken out of one atom in a supercell of 76 atoms, and the valence electrons relaxed (ΔSCF)", "program": "dft", "known_error": "In our tests without moments, this calculation in HSE06 missed 25 measured lines of B to Ti by 0.45 eV on average, mostly on the low side."}, "notes": ["The hole leaves the supercell charged. The DFT code adds 0.39 eV for its periodic images, with the electrons' permittivity of 5.0 to 5.7 that it gives in r²SCAN.", "Counted from the valence band's top, an energy tells as much of that top as of the atom's charge, and a spectrum that is counted from the Fermi level would lie higher.", "The sites of Ti are numbered as the structure lists them, and a value without a site is the mean over its atoms.", "The energies are the calculation's own, with no measured line to set their scale. In the supercell, the DFT code's search for a lower state of the electrons was off. Satellites, vibrations and surfaces are left out.", "The remaining notes are on the crystal's structure and ground state.", "In a wide-gap oxide of Ti, V, Nb, Ta, Mo or W, the gap in r²SCAN is typically 0 to 15% below the measured edge of absorption, by our tests."], "values": {"binding_energy_from_the_valence_band_top_eV": 454.95, "binding_energy_from_the_valence_band_top_by_site_eV": {"Ti1": 455.15, "Ti2": 454.84}, "counted_from": "the valence band's top"}, "structure": {"cell": {"a": 5.562, "c": 26.213}, "sites": [["La", "6c", 0, 0, 0.134], ["La", "6c", 0, 0, 0.2877], ["Ti", "3a", 0, 0, 0], ["Ti", "6c", 0, 0, 0.4245], ["O", "18f", -0.001, 0.4408, 0.2921], ["O", "18f", 0.0057, 0.5698, 0.8778]], "relaxed_in": "r²SCAN", "starting_structure": "a measured one from the Crystallography Open Database"}, "ground_state": {"method": "r²SCAN", "program": "dft", "energy_above_hull_meV_per_atom": 9, "magnetic_order": "none"}, "notes_on_the_results": {"notes": ["The same calculation in plain r²SCAN gives a mean of 457.75 eV. Part of that difference is the core's own, and alike in all of the element's crystals."]}, "run_times": {"this_property": ["HSE06 single point (19 atoms, 36 k-points): 18 s on 16 vCPUs (AMD EPYC).", "r²SCAN DFPT permittivity and Born charges with their ground state (19 atoms, 49 k-points, 49-point k-mesh for the density and further k-points of its own for the field's response): 10 s on 16 vCPUs (AMD EPYC).", "pydefect, image-charge correction: 1 s on 4 vCPUs (AMD EPYC).", "HSE06 ΔSCF core-level binding energy from a ground state and a spin-polarised core-hole run, 2 runs (76 atoms, 9 k-points): 33 to 38 min each on 16 vCPUs (AMD EPYC).", "r²SCAN single point (19 atoms, 36 k-points): 7 s on 4 vCPUs (AMD EPYC).", "r²SCAN ΔSCF core-level binding energy from a ground state and a spin-polarised core-hole run, 2 runs (76 atoms, 9 k-points): 58 s to 1.7 min each on 16 vCPUs (AMD EPYC).", "Together these used 20 vCPU-hours."]}}